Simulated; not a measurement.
{"material": "amorphous Ge₂₂Te₅₅Se₂₃", "family": "selector and phase-change alloys", "design": {"base": "Te", "second": "Se", "second_percent": 23, "third": "Ge", "third_percent": 22, "fourth": null, "fourth_percent": 0}, "nominal_atomic_percent": {"Ge": 22.0, "Se": 23.0, "Te": 55.0}, "method": "One cell of this glass, which learned potentials quenched from the melt and DFT then relaxed. One cell's values scatter about the glass's. The melts were cooled under a load, which was chosen to bring six trial glasses near their measured densities. So fast a quench leaves more disorder than a real glass has, and the composition may really crystallise or unmix. VASP then calculated the cells in r²SCAN+rVV10 at one k-point, without spin. A cell counts as relaxed if no force is over 0.15 eV/Å. A learned potential proposes how the ions follow a strain or a field, and directions in which it slides are pinned. That can leave one cell's modulus a fifth too high. The moduli are Voigt's averages, an upper bound. Neighbours are counted within 0.4 Å of the sum of their covalent radii but not across four-membered rings, and their means are over the atoms. The mean bond length averages each kind of bond's median. The formation energy is from the elements' crystals and molecules, whose runs had their own cutoff and k-meshes, with no correction. The electrons' responses are plain r²SCAN's. The spectrum is of independent electrons on a finer mesh, with the empty bands raised by HSE06's shift. Tauc's line is fitted where α is 100,000 to 400,000 per cm. The index is at 1550 nm, from that spectrum alone. The index leaves out the defects' absorption, below the Tauc gap or under 0.25 eV in r²SCAN. A nearly gapless cell's index can be a fifth from the others'.", "check_against_measurements": {"summary": "Against measurements on chalcogenide films and glasses, this method's mean error, and its root-mean-square error in a change, were: density 3% low and 4% (32 cases, and 1 with no value); Young's modulus 14% low and 20% (32 cases); index 7% high and 11% (18 cases); dielectric constant κ 4% high and 24% (8 cases, and 2 with no value); Tauc gap 22% low and 29% (27 cases). Over amorphous materials of all sorts, they were 1% high and 2% for 50 bond lengths, and 1% high and 13% for 53 coordination numbers. Between like materials the Tauc gap did no better than predicting no change. There were too few cases to judge dielectric constant κ. No formation energy or thermal conductivity was compared.", "properties": {"density": {"bar": "met", "least_change_taken_as_resolved": "10%"}, "Young's modulus": {"bar": "missed, with an error in a change of 20%, against a bar of 13% and 44% for predicting no change", "least_change_taken_as_resolved": "22%"}, "refractive index": {"bar": "missed, with an error in a change of 11%, against a bar of 3.5% and 22% for predicting no change", "least_change_taken_as_resolved": "13%"}, "mean bond length": {"bar": "missed, with an error in a change of 2.7% among films, against a bar of 2% and 22% for predicting no change", "least_change_taken_as_resolved": "4%"}, "mean coordination number": {"bar": "missed, with an error in a change of 13% (15% among films), against a bar of 10% and 69% for predicting no change", "least_change_taken_as_resolved": "17%"}}, "failed": {"Tauc gap, between like materials": "an error in a change of 29%, against a bar of 9% and 24% for predicting no change"}}, "atoms_in_the_cell": {"Ge": 22, "Se": 23, "Te": 55}, "density_g_per_cm3": 5.141, "youngs_modulus_gpa": 17.467, "mean_coordination": 2.54, "mean_bond_length_angstrom": 2.606, "formation_energy_ev_per_atom": -0.01, "bulk_modulus_gpa": 15.88, "shear_modulus_gpa": 6.633, "failures": [], "structure_from_the_learned_potential": {"cubic_cell_side_angstrom": 14.952, "positions_angstrom": {"Ge": [[0.79, 10.311, 1.92], [4.801, 14.829, 13.916], [6.878, 5.708, 1.147], [6.334, 11.793, 0.109], [2.872, 7.792, 7.272], [12.217, 2.477, 0.461], [7.83, 8.648, 0.829], [11.314, 0.541, 4.311], [5.699, 9.909, 5.992], [3.594, 13.386, 8.8], [14.659, 4.747, 13.553], [6.139, 13.712, 6.136], [2.378, 14.543, 5.556], [8.359, 5.232, 8.073], [9.981, 13.107, 6.273], [5.207, 5.838, 6.836], [4.736, 11.609, 12.031], [13.414, 8.147, 0.125], [11.589, 6.41, 12.588], [8.508, 2.603, 0.88], [1.619, 1.72, 8.725], [2.959, 8.059, 3.732]], "Se": [[7.883, 4.411, 14.407], [6.061, 9.79, 11.2], [4.238, 10.951, 14.24], [12.187, 13.774, 5.966], [14.229, 4.466, 4.767], [0.034, 12.121, 3.329], [1.488, 8.754, 5.405], [5.874, 13.756, 12.03], [12.835, 4.414, 12.047], [6.963, 10.512, 1.982], [13.605, 1.37, 3.714], [5.904, 7.496, 14.889], [3.711, 0.748, 9.284], [14.098, 3.955, 0.769], [11.494, 6.729, 14.947], [1.433, 3.443, 12.537], [5.155, 2.231, 13.434], [5.466, 11.912, 4.698], [3.096, 9.819, 2.14], [5.935, 12.966, 8.43], [6.865, 2.187, 2.536], [2.308, 12.635, 6.957], [4.264, 9.775, 7.844]], "Te": [[9.782, 0.097, 9.623], [14.206, 8.285, 2.617], [12.607, 8.273, 11.096], [10.826, 6.031, 7.86], [6.866, 7.393, 8.463], [12.765, 10.598, 14.462], [0.411, 7.281, 13.527], [11.942, 9.948, 7.57], [13.225, 11.858, 10.584], [11.583, 13.218, 12.452], [9.218, 11.367, 4.452], [2.301, 4.289, 8.768], [10.034, 8.329, 9.984], [9.094, 6.356, 11.812], [8.351, 0.054, 5.528], [14.686, 10.382, 7.969], [11.601, 10.245, 3.454], [2.268, 1.168, 1.346], [1.784, 3.962, 4.152], [5.121, 5.749, 11.822], [13.342, 0.151, 1.337], [13.527, 14.095, 8.965], [10.577, 3.221, 2.315], [8.211, 11.731, 13.206], [0.925, 8.186, 9.146], [9.398, 12.496, 8.751], [7.353, 4.254, 5.954], [5.428, 7.764, 4.465], [14.793, 1.068, 10.615], [9.627, 9.492, 14.06], [14.144, 4.666, 8.909], [4.665, 0.772, 5.381], [5.1, 4.147, 2.371], [11.641, 8.276, 5.409], [3.202, 3.464, 14.514], [11.223, 3.811, 6.129], [11.088, 13.735, 2.123], [7.27, 1.279, 9.256], [5.018, 4.198, 9.425], [10.879, 2.372, 13.128], [8.469, 3.578, 10.219], [2.506, 11.978, 10.76], [2.361, 5.938, 2.261], [0.574, 1.298, 6.273], [4.005, 8.148, 11.182], [8.22, 9.295, 6.548], [8.704, 6.945, 2.571], [6.095, 14.152, 1.138], [0.57, 10.926, 14.347], [12.583, 2.512, 8.147], [2.231, 14.46, 14.111], [8.935, 0.658, 14.179], [13.798, 14.542, 13.29], [2.18, 13.534, 3.119], [14.607, 6.173, 6.621]]}}, "structure_relaxed_by_dft": {"cubic_cell_side_angstrom": 14.992, "positions_angstrom": {"Ge": [[0.643, 10.367, 1.823], [4.833, 14.878, 13.87], [6.79, 5.684, 1.237], [6.407, 11.879, 0.092], [2.87, 7.783, 7.043], [12.204, 2.465, 0.443], [7.672, 8.679, 0.916], [11.626, 0.535, 4.489], [5.676, 9.94, 6.067], [3.653, 13.506, 8.751], [14.704, 4.706, 13.609], [6.168, 13.785, 6.141], [2.345, 14.671, 5.502], [8.502, 5.202, 8.259], [9.981, 13.102, 6.342], [5.3, 5.867, 7.291], [4.877, 11.701, 11.975], [13.289, 8.144, 0.118], [11.705, 6.319, 12.598], [8.513, 2.651, 0.902], [1.638, 1.699, 8.707], [2.848, 8.167, 3.67]], "Se": [[7.887, 4.499, 14.521], [6.179, 9.926, 11.032], [4.387, 10.96, 14.18], [12.237, 13.622, 6.012], [14.288, 4.551, 4.519], [14.971, 12.22, 3.251], [1.355, 8.899, 5.305], [6.012, 13.845, 12.013], [12.938, 4.305, 12.066], [6.822, 10.584, 2.014], [13.996, 0.954, 3.71], [5.728, 7.483, 0.111], [3.808, 0.818, 9.24], [14.184, 3.82, 0.76], [11.5, 6.561, 14.974], [1.512, 3.553, 12.546], [5.124, 2.258, 13.412], [5.503, 11.956, 4.735], [2.952, 9.814, 1.949], [5.974, 12.99, 8.414], [7.01, 2.294, 2.716], [2.301, 12.773, 6.936], [4.15, 9.787, 7.834]], "Te": [[9.917, 0.095, 9.583], [14.149, 8.343, 2.59], [12.946, 8.116, 11.219], [10.915, 5.997, 7.708], [7.11, 7.448, 8.69], [12.551, 10.601, 14.482], [0.282, 7.302, 13.553], [12.144, 10.068, 7.71], [13.308, 11.951, 10.825], [11.803, 13.502, 12.635], [9.173, 11.41, 4.484], [2.249, 4.284, 8.967], [10.397, 8.37, 9.883], [9.291, 6.455, 11.707], [8.409, 0.098, 5.692], [14.895, 10.39, 8.211], [11.569, 10.316, 3.476], [2.19, 0.912, 1.322], [1.762, 3.96, 4.083], [5.136, 5.958, 11.989], [13.122, 0.035, 1.256], [13.583, 14.016, 9.035], [10.608, 3.254, 2.321], [8.372, 11.791, 13.336], [0.973, 7.985, 9.027], [9.431, 12.5, 8.835], [7.253, 4.202, 6.257], [5.301, 7.881, 4.471], [14.89, 0.96, 10.639], [9.508, 9.378, 14.181], [14.179, 4.507, 8.715], [4.678, 0.796, 5.358], [5.095, 4.059, 2.444], [11.648, 8.436, 5.524], [3.203, 3.41, 14.592], [10.991, 3.747, 6.001], [10.819, 13.928, 2.329], [7.364, 1.249, 9.465], [5.03, 4.31, 9.679], [10.831, 2.46, 13.156], [8.522, 3.581, 10.421], [2.615, 12.098, 10.74], [2.38, 5.96, 2.227], [0.406, 1.292, 6.14], [4.109, 8.319, 11.089], [8.209, 9.264, 6.563], [8.595, 6.978, 2.642], [6.07, 14.239, 1.106], [0.314, 10.955, 14.282], [12.59, 2.419, 7.83], [2.269, 14.436, 13.99], [8.877, 0.731, 14.202], [13.989, 14.99, 13.341], [2.215, 13.468, 3.086], [14.674, 6.142, 6.476]]}}, "run_times": ["melt and quench on a learned NEP in LAMMPS, and an anneal on PET-MAD-S 1.6, 6 runs (100 atoms): 717 to 1,240 s each on 4 vCPUs (AMD EPYC, Intel Xeon).", "r²SCAN+rVV10 relaxation in VASP, 6 runs (100 atoms): 1,295 to 2,017 s each on 16 vCPUs (AMD EPYC, Intel Xeon).", "r²SCAN response to a field in VASP, 4 runs (100 atoms): 1,516 to 4,209 s each on 16 vCPUs (AMD EPYC, Intel Xeon).", "r²SCAN+rVV10 force constants in VASP, 4 runs (100 atoms): 700 to 1,007 s each on 16 vCPUs (AMD EPYC, Intel Xeon).", "r²SCAN+rVV10 elastic constants in VASP, 6 runs (100 atoms): 1,000 to 2,084 s each on 16 vCPUs (AMD EPYC).", "HSE06 levels in VASP, 4 runs (100 atoms): 172 to 287 s each on 16 vCPUs (AMD EPYC, Intel Xeon).", "r²SCAN optical spectrum in VASP, 4 runs (100 atoms): 640 to 1,107 s each on 16 vCPUs (AMD EPYC, Intel Xeon)."]}